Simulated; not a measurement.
{"formula": "MgPdPt2O6", "space_group": "Cmmm", "property": "point defect", "of": {"defect": "Mg vacancy"}, "method": {"name": "r²SCAN supercell at one k-point, searched from several starting structures in PBEsol, corrected for its size, and set against HSE06's band edges", "program": "VASP 6.6.1, with our DFT code for the band edges and the permittivity, and pydefect 0.10.1 for the correction"}, "notes": ["Charges from +2 to −2 were calculated, in a supercell of 80 atoms whose images lie 9.5 Å apart. There, at one mean-value k-point, away from Γ, VASP relaxed 35 defect structures with PBEsol, and then, with r²SCAN, the best at each charge that the defect held. A relaxation stops, often at its first step in the second functional, once it is predicted to gain under 4 meV more in the first or 8 meV in the second, and that gain is counted. One that runs out of steps may have up to 50 meV left. The size correction (after Kumagai and Oba) uses a static permittivity of 11.5 to 13.6 by axis.", "Each charge's spin was chosen at a k-point that splits degenerate levels, and in PBEsol unless another came close there, so a higher one may be the true one."], "caution": "Some of these results are doubtful; see the notes after them.", "structure": {"cell": {"a": 7.079, "b": 9.92, "c": 3.17}, "sites": [["Mg", "2a", 0, 0, 0], ["Pd", "2b", 0.5, 0, 0], ["Pt", "4f", 0.25, 0.25, 0.5], ["O", "4j", 0, 0.1482, 0.5], ["O", "8p", 0.2125, 0.3723, 0]], "relaxed_in": "r²SCAN", "starting_structure": "a calculated one from the Open Quantum Materials Database"}, "values": {"host_band_gap_eV": 2.17, "stable_charges": [0, -1, -2], "further_charges_may_be_stable": true, "transition_levels": [{"charges": "0/-1", "above_valence_band_eV": null, "below_conduction_band_eV": null}, {"charges": "-1/-2", "above_valence_band_eV": null, "below_conduction_band_eV": null}], "formation_energy_with_fermi_level_at_valence_band_top_eV": {"0": null, "-1": null, "-2": 4.66}, "formation_energy_with_fermi_level_in_mid_gap_eV": 2.49, "growth_for_these_energies": {"chemical_potentials_from_elements_at_0_K_eV": {"Mg": -4.88}, "in_equilibrium_with": ["solid PdO from the Materials Project", "solid PdPt₃ from Alexandria", "solid Mg₆PtO₈ from our own calculations"]}, "unpaired_electrons": {"0": 2, "-1": 1, "-2": 0}}, "ground_state": {"method": "r²SCAN", "program": "our DFT code", "energy_above_hull_meV_per_atom": 0, "magnetic_order": "none"}, "notes_on_the_results": {"notes": ["Aligned by the mean electrostatic potential, HSE06's valence-band top lies 0.78 eV below r²SCAN's, and its conduction-band bottom 0.45 eV above r²SCAN's, whose gap is 0.94 eV with the supercell's settings. These values leave out spin–orbit coupling, which hardly changes the ground state's gap. Unless it is said below, a deep level stays put while those edges move, so its depth changes by that edge's shift.", "It isn't clear whether one of its orbitals shifts with a band edge from r²SCAN to HSE06, which leaves its donor level, its acceptor level and its level (−1/−2) unsettled.", "At a charge of −2, its 8 nearest O (at first 2.16 to 2.40 Å away) move about 0.1 Å outwards. At a charge of −1, with one unpaired electron, its 8 nearest O (at first 2.16 to 2.40 Å away) move about 0.1 Å outwards. At a charge of 0, with two unpaired electrons, its 8 nearest O (at first 2.16 to 2.40 Å away) move about 0.15 Å outwards.", "By these energies the crystal can't form from O₂ at 1000 K and 1 bar (−1.10 eV for O), so the growth that needs the least of that gas is taken, whether or not it is the best.", "At a charge of −1 the defect can capture an electron from the conduction-band bottom, which frees 1.32 eV. Its luminescence isn't settled, since its level (−1/−2) turns on whether one of its orbitals moves with a band edge, which is in doubt, so these numbers are only for information. The atoms then move, by 0.4 amu^½ Å in mass-weighted distance, and give 0.09 eV to phonons, so the emission peaks at 1.22 eV. Of that relaxation, 0.06 eV is the correction for the cell's size, mostly for the ions' polarisation beyond it. The motion and its forces are only those within the cell. They relax too little within the cell for the phonons' energy to be told from noise, but by a classical estimate the band is 0.16 eV wide at half its height at 300 K. As it came, that energy is 57 meV, for a Huang–Rhys factor of 1.6, which is only for information. The two states' parabolas cross 4.0 eV up, which is the classical barrier to capture without light. Any error in HSE06's gap passes into these energies.", "At a charge of 0 or above, the vacancy's holes can bond the anions around it in many ways. So further starting structures brought those anions together, or moved one towards the empty site. The most promising new structures, if any, were also relaxed in r²SCAN, and count where it finds them clearly lower. A still lower one isn't ruled out. This method has missed carriers that trap themselves on low-spin Co in its oxides, so it may miss one on Pd and Pt here, and a level near a band edge may in truth be deeper.", "These numbers aren't settled, and are only for information. With the Fermi level at the valence-band top, the formation energy came out at 3.68 eV at a charge of +1, 3.20 eV at 0 and 3.81 eV at −1. Counted from the valence-band top, the runs put the level (0/−1) at 0.61 eV and the level (−1/−2) at 0.85 eV.", "With the Fermi level at the valence-band top, the formation energy is 4.42 eV at a charge of +2. By these runs that charge is never stable, and in a larger cell the defect may not keep it.", "The remaining notes are on the crystal's structure and ground state.", "In our tests on compounds of Rh, Ir, Pd, Pt or Au with oxygen or a halogen, so narrow a gap in r²SCAN was typically 45 to 65% narrower than HSE06's, which may itself be too wide."], "on_the_method": {"known_error": "This sort of defect wasn't checked systematically, but donors' levels deeper than 0.1 eV were 0.4 eV from measured ones on average, and anion vacancies' 0.6 eV; formation energies were 0.5 eV off for Schottky and Frenkel pairs, nearly all in halides, and a like calculation of neutral oxygen vacancies was 0.8 eV off."}}, "run_times": {"this_property": ["Our DFT code, r²SCAN single point (10 atoms, 105 k-points): 7 s on 4 vCPUs (AMD EPYC).", "Our DFT code, HSE06 single point with band energies (10 atoms, 150 k-points, bands at 5 k-points): 94 s on 16 vCPUs (AMD EPYC).", "Our DFT code, r²SCAN single point with band energies (10 atoms, 150 k-points, bands at 4 k-points): 8 s on 4 vCPUs (AMD EPYC).", "Our DFT code, r²SCAN DFPT Γ-point phonons, permittivity and Born charges with their ground state (10 atoms, 240 k-points, further k-points of its own for the field's response): 43 s on 16 vCPUs (AMD EPYC).", "pydefect, finite-size charge corrections, 36 runs: 2 to 5 s each on 4 vCPUs, summing to 88 s.", "Its runs, timed or not, include those on the perfect crystal, and any on an element, but not those behind its hull of competing phases."]}}